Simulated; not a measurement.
{"formula": "Zn3As2O6", "space_group": "Pbam", "property": "phonon spectrum", "method": {"name": "harmonic phonons by finite displacements in r²SCAN", "program": "The DFT code for the forces and phonopy 4.13 for the interpolation, with our own scripts for the force constants and sums", "known_error": "In our tests of r²SCAN on insulators without moments, the highest optical frequency at Γ, without any longitudinal shift, was typically 1.3% from the measured one (91 crystals) and the entropy at 298 K 1.2% (62), with nine in ten within about 6 and 4%, but one soft polar mode was 30% too low."}, "notes": ["The force constants are from frozen waves at 8 distinct wavevectors, on a superlattice that is at least 12 Å across.", "The LO–TO splitting is from Born charges and ε∞ found by perturbation theory with r²SCAN.", "The sums over the modes are given whether or not the crystal survives to each temperature, and leave out anharmonicity and thermal expansion.", "An instability between the calculated wavevectors could be missed, as could a weak one to a uniform strain.", "The Debye temperature is that of a Debye spectrum with the same mean frequency, and can lie far from the usual one, which rests on the sound waves.", "The dispersion's lines are in the reciprocal axes of the conventional cell, and run from Γ up to the wave that doubles the primitive cell. A point with * is interpolated, which is least sure for the lowest branches, and can make a real mode imaginary. At ζ = 0 the longitudinal modes have their shift for that direction. Only the lowest and the highest modes are listed, and … stands for the rest.", "Wavevectors q are in the reciprocal axes of the conventional cell.", "The remaining notes are on the crystal's structure and ground state.", "The gap in r²SCAN is typically 20 to 30% too narrow, by our tests."], "structure": {"cell": {"a": 6.139, "b": 14.375, "c": 7.818}, "sites": [["Zn", "4e", 0, 0, 0.1852], ["Zn", "8i", 0.067, 0.2217, 0.2844], ["As", "4g", 0.0885, 0.6254, 0], ["As", "4h", 0.2268, 0.4017, 0.5], ["O", "4g", 0.1657, 0.0614, 0], ["O", "4h", 0.164, 0.2812, 0.5], ["O", "8i", 0.0863, 0.8957, 0.3261], ["O", "8i", 0.1524, 0.6998, 0.1748]], "relaxed_in": "r²SCAN", "starting_structure": "a measured one from the Crystallography Open Database"}, "values": {"has_imaginary_modes": false, "highest_frequency_cm-1": 812, "optical_frequencies_at_gamma_cm-1": [26, 46, 57, 59, 62, 66, 67, 69, 81, 82, 85, 86, 90, 92, 97, 97, 101, 101, 101, 112, 114, 115, 118, 119, 119, 120, 120, 122, 125, 126, 127, 133, 138, 139, 143, 144, 146, 147, 149, 152, 161, 168, 169, 179, 182, 186, 189, 189, 194, 195, 200, 213, 220, 237, 238, 238, 243, 246, 246, 250, 252, 265, 266, 281, 283, 286, 291, 292, 294, 294, 296, 297, 304, 313, 314, 318, 324, 330, 334, 334, 338, 420, 420, 439, 440, 466, 477, 481, 491, 521, 523, 528, 531, 542, 542, 543, 544, 550, 550, 551, 558, 560, 567, 575, 595, 628, 639, 643, 645, 652, 654, 656, 665, 670, 670, 686, 711, 711, 720, 742, 745, 751, 758, 763, 765, 766, 769, 801, 802], "frequencies_at_zone_boundary_cm-1": {"q = (0, 1/2, 0)": [20, 20, 27, 27, 56, 56, 65, 65, 66, 66, 67, 67, 77, 77, 86, 86, 95, 95, 98, 98, 109, 109, 109, 109, 117, 117, 118, 118, 118, 118, 125, 125, 129, 129, 131, 131, 134, 134, 150, 150, 152, 152, 163, 163, 165, 165, 179, 179, 187, 187, 194, 194, 203, 203, 210, 210, 236, 236, 243, 243, 246, 246, 261, 261, 261, 261, 284, 284, 286, 286, 293, 293, 297, 297, 302, 302, 314, 314, 323, 323, 332, 332, 337, 337, 420, 420, 439, 439, 470, 470, 487, 487, 522, 522, 530, 530, 542, 542, 546, 546, 549, 549, 557, 557, 570, 570, 590, 590, 634, 634, 649, 649, 654, 654, 664, 664, 678, 678, 715, 715, 716, 716, 748, 748, 750, 750, 766, 766, 771, 771, 801, 801], "q = (0, 0, 1/2)": [27, 37, 41, 45, 53, 55, 55, 57, 71, 73, 75, 80, 84, 85, 87, 87, 89, 92, 95, 99, 103, 104, 108, 110, 113, 115, 118, 119, 121, 122, 124, 125, 128, 133, 135, 140, 142, 142, 144, 147, 149, 150, 151, 153, 158, 164, 174, 181, 191, 191, 194, 195, 206, 214, 217, 222, 229, 235, 241, 243, 248, 248, 250, 252, 258, 271, 275, 276, 285, 288, 292, 292, 296, 301, 301, 302, 309, 318, 318, 322, 324, 326, 330, 336, 422, 428, 452, 454, 468, 471, 484, 491, 525, 527, 530, 537, 538, 543, 548, 550, 552, 558, 559, 563, 565, 575, 584, 586, 634, 636, 650, 652, 654, 655, 658, 664, 667, 680, 685, 706, 729, 751, 751, 752, 754, 759, 761, 764, 764, 770, 800, 800], "q = (1/2, 1/2, 0)": [27, 27, 54, 54, 61, 61, 74, 74, 75, 75, 79, 79, 86, 86, 87, 87, 92, 92, 103, 103, 106, 106, 108, 108, 115, 115, 119, 119, 123, 123, 124, 124, 129, 129, 136, 136, 138, 138, 144, 144, 151, 151, 164, 164, 166, 166, 177, 177, 191, 191, 196, 196, 213, 213, 226, 226, 227, 227, 240, 240, 247, 247, 255, 255, 263, 263, 263, 263, 288, 288, 293, 293, 295, 295, 306, 306, 314, 314, 317, 317, 322, 322, 327, 327, 422, 422, 446, 446, 470, 470, 483, 483, 526, 526, 528, 528, 544, 544, 550, 550, 554, 554, 559, 559, 569, 569, 580, 580, 639, 639, 646, 646, 666, 666, 678, 678, 680, 680, 686, 686, 697, 697, 713, 713, 753, 753, 767, 767, 780, 780, 812, 812], "q = (0, 1/2, 1/2)": [38, 38, 46, 46, 48, 48, 54, 54, 71, 71, 75, 75, 85, 85, 86, 86, 90, 90, 101, 101, 108, 108, 109, 109, 115, 115, 116, 116, 122, 122, 124, 124, 134, 134, 135, 135, 141, 141, 142, 142, 148, 148, 151, 151, 169, 169, 172, 172, 191, 191, 194, 194, 212, 212, 219, 219, 231, 231, 246, 246, 246, 246, 248, 248, 266, 266, 276, 276, 287, 287, 292, 292, 299, 299, 301, 301, 313, 313, 320, 320, 325, 325, 334, 334, 425, 425, 453, 453, 470, 470, 486, 486, 528, 528, 528, 528, 542, 542, 550, 550, 557, 557, 562, 562, 572, 572, 580, 580, 641, 641, 650, 650, 654, 654, 655, 655, 674, 674, 698, 698, 736, 736, 754, 754, 755, 755, 764, 764, 768, 768, 800, 800], "q = (1/2, 0, 0)": [40, 40, 53, 53, 59, 59, 62, 62, 73, 73, 84, 84, 87, 87, 93, 93, 99, 99, 99, 99, 101, 101, 104, 104, 113, 113, 119, 119, 124, 124, 125, 125, 128, 128, 137, 137, 144, 144, 145, 145, 152, 152, 153, 153, 171, 171, 178, 178, 187, 187, 198, 198, 213, 213, 225, 225, 233, 233, 239, 239, 242, 242, 257, 257, 258, 258, 267, 267, 288, 288, 292, 292, 297, 297, 306, 306, 313, 313, 317, 317, 322, 322, 328, 328, 422, 422, 445, 445, 472, 472, 482, 482, 526, 526, 528, 528, 543, 543, 552, 552, 554, 554, 559, 559, 567, 567, 580, 580, 640, 640, 646, 646, 666, 666, 675, 675, 682, 682, 686, 686, 697, 697, 713, 713, 752, 752, 768, 768, 780, 780, 812, 812], "q = (1/2, 1/2, 1/2)": [40, 40, 53, 53, 68, 68, 71, 71, 74, 74, 78, 78, 82, 82, 90, 90, 97, 97, 100, 100, 106, 106, 107, 107, 108, 108, 112, 112, 115, 115, 124, 124, 134, 134, 139, 139, 146, 146, 150, 150, 151, 151, 157, 157, 182, 182, 182, 182, 189, 189, 195, 195, 210, 210, 216, 216, 220, 220, 238, 238, 254, 254, 255, 255, 258, 258, 262, 262, 290, 290, 294, 294, 297, 297, 308, 308, 313, 313, 317, 317, 318, 318, 319, 319, 424, 424, 450, 450, 473, 473, 484, 484, 531, 531, 534, 534, 534, 534, 541, 541, 560, 560, 572, 572, 576, 576, 577, 577, 635, 635, 644, 644, 645, 645, 663, 663, 677, 677, 703, 703, 706, 706, 721, 721, 751, 751, 768, 768, 778, 778, 811, 811], "q = (1/2, 0, 1/2)": [43, 43, 53, 53, 64, 64, 67, 67, 74, 74, 76, 76, 86, 86, 89, 89, 101, 101, 103, 103, 104, 104, 105, 105, 111, 111, 114, 114, 118, 118, 122, 122, 127, 127, 140, 140, 146, 146, 150, 150, 153, 153, 157, 157, 180, 180, 184, 184, 189, 189, 196, 196, 205, 205, 216, 216, 225, 225, 240, 240, 251, 251, 252, 252, 259, 259, 264, 264, 289, 289, 294, 294, 297, 297, 308, 308, 313, 313, 317, 317, 318, 318, 320, 320, 424, 424, 450, 450, 473, 473, 484, 484, 531, 531, 534, 534, 535, 535, 540, 540, 560, 560, 571, 571, 576, 576, 577, 577, 634, 634, 644, 644, 652, 652, 653, 653, 681, 681, 703, 703, 707, 707, 721, 721, 750, 750, 768, 768, 778, 778, 811, 811]}, "dispersion_cm-1": {"(ζ, 0, 0)": {"ζ = 0": [0, 0, 0, 26, 47, 57, 59, 62, 66, 67, 69, 81, 82, 85, 86, 90, 92, "…", 765, 769, 782, 801, 802], "ζ = 1/4*": [28, 33, 35, 38, 49, 58, 62, 70, 71, 74, 77, 83, 83, 87, 90, "…", 768, 780, 781, 806, 808], "ζ = 1/2": [40, 40, 53, 53, 59, 59, 62, 62, 73, 73, 84, 84, 87, 87, 93, 93, 99, 99, 99, 99, 101, 101, 104, 104, 113, 113, 119, 119, 124, 124, "…", 713, 713, 752, 752, 768, 768, 780, 780, 812, 812]}, "(0, ζ, 0)": {"ζ = 0": [0, 0, 0, 26, 47, 58, 59, 62, 66, 67, 69, 81, 82, 85, 86, 90, 92, "…", 767, 769, 773, 801, 802], "ζ = 1/4*": [11, 14, 25, 28, 41, 61, 62, 63, 66, 66, 68, 79, 80, 81, 82, 90, "…", 767, 769, 773, 801, 801], "ζ = 1/2": [20, 20, 27, 27, 56, 56, 65, 65, 66, 66, 67, 67, 77, 77, 86, 86, 95, 95, 98, 98, 109, 109, 109, 109, 117, 117, 119, 119, 119, 119, 125, 125, "…", 748, 748, 750, 750, 766, 766, 771, 771, 801, 801]}, "(0, 0, ζ)": {"ζ = 0": [0, 0, 0, 26, 47, 57, 59, 62, 67, 68, 69, 81, 82, 85, 86, 90, 92, "…", 765, 767, 769, 801, 802], "ζ = 1/4*": [20, 21, 38, 46, 48, 49, 64, 66, 69, 69, 71, 74, 79, 83, 89, 90, "…", 763, 765, 765, 770, 800, 801], "ζ = 1/2": [27, 37, 41, 45, 53, 55, 55, 57, 71, 73, 75, 80, 84, 85, 87, 87, "…", 764, 764, 770, 800, 800]}}, "density_of_states": {"bin_width_cm-1": 50, "percent_of_modes": [3, 12, 16, 9, 7, 9, 8, 0, 3, 3, 6, 6, 3, 6, 3, 5, 2]}, "mean_frequency_cm-1": 336, "mean_frequency_by_element_cm-1": {"Zn": 185, "As": 241, "O": 443}, "debye_temperature_of_the_mean_frequency_K": 644, "widest_gap_cm-1": 82, "branch_groups": [{"branches": 84, "range_cm-1": [0, 338], "kinetic_energy_percent": {"Zn": 41, "O": 35, "As": 25}}, {"branches": 2, "range_cm-1": [420, 428], "kinetic_energy_percent": {"O": 90}}, {"branches": 2, "range_cm-1": [439, 454], "kinetic_energy_percent": {"O": 85, "Zn": 14}}, {"branches": 4, "range_cm-1": [466, 491], "kinetic_energy_percent": {"O": 90}}, {"branches": 16, "range_cm-1": [521, 595], "kinetic_energy_percent": {"O": 90}}, {"branches": 22, "range_cm-1": [628, 782], "kinetic_energy_percent": {"O": 89, "As": 10}}, {"branches": 2, "range_cm-1": [800, 812], "kinetic_energy_percent": {"O": 92}}], "zero_point_energy_meV_per_atom": 62.5, "vibrational_free_energy_meV_per_atom": {"50 K": 62, "100 K": 59, "200 K": 47, "298 K": 26, "600 K": -73, "1000 K": -260}, "vibrational_entropy_J_per_K_mol_atoms": {"50 K": 2.6, "100 K": 7.5, "200 K": 16.4, "298 K": 23.5, "600 K": 38.6, "1000 K": 50.7}, "isochoric_heat_capacity_J_per_K_mol_atoms": {"50 K": 4.7, "100 K": 9.9, "200 K": 16.0, "298 K": 19.4, "600 K": 23.1, "1000 K": 24.3}, "isochoric_specific_heat_at_298_K_J_per_g_K": 0.482, "mean_on_site_force_constant_N_per_m": {"Zn": 180, "As": 418, "O": 236}, "rms_displacement_along_one_axis_at_298_K_Å": {"Zn": 0.108, "As": 0.103, "O": 0.126}, "rms_displacement_along_one_axis_at_0_K_Å": {"Zn": 0.045, "As": 0.041, "O": 0.064}, "rms_displacement_by_axis_at_298_K_Å": {"Zn": {"a": 0.119, "b": 0.102, "c": 0.102}, "As": {"a": 0.107, "b": 0.1, "c": 0.101}, "O": {"a": 0.135, "b": 0.125, "c": 0.117}}}, "ground_state": {"method": "r²SCAN", "program": "dft", "energy_above_hull_meV_per_atom": 0, "magnetic_order": "none"}, "notes_on_the_results": {"notes": ["The optical frequencies at Γ are without the shift of the longitudinal modes, which takes none above the highest.", "The zone's boundary is listed only where a wave doubles the cell. The softest mode there has 46% of its kinetic energy on Zn, 34% on As and 19% on O, and moves the atoms mostly along c."]}, "run_times": {"this_property": ["r²SCAN single point, 166 runs: from 17 s (44 atoms, 32 k-points) to 72 s (88 atoms, 16 k-points) on 16 vCPUs (AMD EPYC), summing to 2.1 h.", "r²SCAN DFPT permittivity and Born charges with their ground state (44 atoms, 18 k-points, further k-points of its own for the field's response): 32 s on 16 vCPUs (AMD EPYC).", "phonopy, phonon spectrum and thermal properties from given force constants (44 atoms): 9 s on 4 vCPUs (AMD EPYC).", "phonopy, phonon density of states from given force constants (44 atoms): 3 s on 4 vCPUs (AMD EPYC).", "phonopy, phonon dispersion from given force constants (44 atoms): 2 s on 4 vCPUs (AMD EPYC).", "Together these used 33 vCPU-hours."]}}